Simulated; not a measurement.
{"formula": "C18H34MnN4O14", "space_group": "P-1", "property": "Bader charges", "method": {"name": "r²SCAN+rVV10, with Bader's analysis of the density", "program": "our DFT code", "known_error": "In our tests on over 100 crystals, our DFT code's and VASP's mean charges of an element differed by 0.01 e in the median, and by about 0.3 e at most, in perchlorates, where our DFT code's match a calculation with all the electrons."}, "notes": ["Sites are numbered by element in the order of the structure's list, and are given only where an element's atoms differ by 0.05 e or more.", "A Bader charge is not an oxidation state: in a salt it's usually smaller, and in an alloy it also counts how the atoms share the space.", "Our own script averages the atoms' charges, and gives any maximum of the density on a bond between two like atoms of a non-metal or metalloid to those atoms.", "The remaining notes are on the crystal's structure and ground state.", "Without a U, the gap in r²SCAN+rVV10 of a compound with moments on an open d shell can be several times too narrow.", "r²SCAN+rVV10 can choose the wrong magnetic order, or give one to a crystal that really has none."], "caution": "The crystal's structure or ground state is in some doubt; see the notes after the results.", "structure": {"cell": {"a": 7.354, "b": 9.079, "c": 10.264, "alpha": 92.57, "beta": 93.94, "gamma": 112.63}, "sites": [["N", "2i", 0.1835, 0.9681, 0.3709], ["N", "2i", 0.2545, 0.1927, 0.5125], ["H", "2i", 0.0755, 0.6629, 0.9356], ["H", "2i", 0.1146, 0.7693, 0.2433], ["H", "2i", 0.1375, 0.5092, 0.1207], ["H", "2i", 0.1444, 0.0286, 0.2981], ["H", "2i", 0.1908, 0.6079, 0.4153], ["H", "2i", 0.1803, 0.5995, 0.6836], ["H", "2i", 0.233, 0.2541, 0.4352], ["H", "2i", 0.3288, 0.9112, 0.0537], ["H", "2i", 0.3203, 0.2548, 0.6004], ["H", "2i", 0.3269, 0.0163, 0.6917], ["H", "2i", 0.3508, 0.7796, 0.7689], ["H", "2i", 0.3665, 0.6593, 0.9922], ["H", "2i", 0.3968, 0.0922, 0.0199], ["H", "2i", 0.3933, 0.4112, 0.7974], ["H", "2i", 0.4295, 0.6733, 0.6517], ["H", "2i", 0.415, 0.5425, 0.2776], ["H", "2i", 0.4664, 0.731, 0.1314], ["Mn", "1a", 0, 0, 0], ["C", "2i", 0.0846, 0.3826, 0.089], ["C", "2i", 0.1208, 0.2905, 0.2013], ["C", "2i", 0.1649, 0.8154, 0.3439], ["C", "2i", 0.1737, 0.3589, 0.9639], ["C", "2i", 0.2053, 0.7296, 0.4392], ["C", "2i", 0.242, 0.0435, 0.4931], ["C", "2i", 0.2659, 0.802, 0.5686], ["C", "2i", 0.2836, 0.9572, 0.5939], ["C", "2i", 0.3089, 0.7097, 0.6746], ["O", "2i", 0.0489, 0.1392, 0.1867], ["O", "2i", 0.1318, 0.2185, 0.9153], ["O", "2i", 0.2183, 0.3699, 0.3042], ["O", "2i", 0.2813, 0.4812, 0.9113], ["O", "2i", 0.2935, 1.0049, 0.0589], ["O", "2i", 0.4177, 0.7612, 0.0487], ["O", "2i", 0.4691, 0.3655, 0.7442]], "relaxed_in": "r²SCAN+rVV10", "starting_structure": "a measured one from the Crystallography Open Database"}, "values": {"mean_charges_e": {"N": -1.36, "H": 0.35, "Mn": 1.6, "C": 0.55, "O": -1.29}, "charges_of_unlike_sites_e": {"H1": 0.08, "H2": 0.12, "H3": 0.04, "H4": 0.53, "H5": 0.09, "H6": 0.05, "H7": 0.52, "H8": 0.64, "H9": 0.52, "H10": 0.08, "H11": 0.03, "H12": 0.64, "H13": 0.64, "H14": 0.64, "H15": 0.05, "H16": 0.63, "H17": 0.64, "C1": -0.05, "C2": 1.73, "C3": 0.44, "C4": 1.73, "C5": 0.02, "C6": 1.11, "C7": 0.01, "C8": 0.01, "C9": -0.02}, "mean_basin_volumes_Å3": {"N": 15.4, "H": 4.1, "Mn": 9.9, "C": 8.8, "O": 17.4}}, "ground_state": {"method": "r²SCAN+rVV10", "program": "our DFT code", "energy_above_hull_meV_per_atom": 94, "magnetic_order": "ferromagnetic", "kind_of_order_is_decided_in_this_method": false}, "notes_on_the_results": {"notes": ["The basins leave out 2% of the cell, where the density is under 0.001 electrons per bohr³.", "The remaining notes are on the crystal's structure and ground state.", "Its volume ends 6% smaller than in the measured structure from which it began. The calculation leaves out thermal and zero-point expansion.", "The magnetic order is undecided, since the lowest states are too close to rank with confidence. The spins lie 7.4 Å or more apart and hardly couple, so they would be paramagnetic at all but the lowest temperatures."]}, "run_times": {"this_property": ["Our DFT code, r²SCAN+rVV10 single point with Bader charges (71 atoms, 72 k-points, spin-polarised): 3.3 min on 16 vCPUs (Intel Xeon)."]}}